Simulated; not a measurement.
{"formula": "In4Sn3Bi2", "space_group": "C2/m", "property": "orbital make-up of the electronic states", "method": {"name": "r²SCAN+rVV10, with Löwdin's projections of the states", "program": "our DFT code", "known_error": "In our tests on 61 crystals, our DFT code and VASP agreed within 0.05 eV on a centre and 1 point on a share nine times in ten, but another choice of orbitals often changes a share by 10 to 60% of itself, and typically moves a centre by 0.1 eV, or by 0.3 for an early metal's d and 0.7 for a metal's p."}, "notes": ["Our DFT code projects the states on free atoms' orbitals, made orthogonal by Löwdin's method, and our own script averages over energy, so counts and shares are approximate.", "A shell's centre is the mean energy of the middle 80% of its filled states, over all its element's atoms, and its marks are the means around their 10% and 90% points. Its count includes its share of the bonds, so a formally empty shell has one too.", "Energies are from the Fermi level, and states are counted down to −17 eV. A shell may have gaps between its marks, so its centre is a mean and needn't be a level. Weight in a distant band can pull a mark far out, and the centre too.", "Densities of states are of both spins, and are converged to about 5%, except beside narrow peaks and in dips. Those at the Fermi level are averaged over about 0.1 eV, so beside a steep edge they take in its tail.", "The rest of the states lies in shells that aren't named, such as most elements' outer s, or in no orbital, as between the atoms.", "These states are calculated without spin–orbit coupling, which would split Bi 6p, In 5p and Sn 5p."], "values": {"filled_shells": {"In 5s": {"electrons_per_atom": 1.3, "centre_eV": -4.98, "lower_mark_eV": -8.7, "upper_mark_eV": -1.3}, "In 5p": {"electrons_per_atom": 1.8, "centre_eV": -3.76, "lower_mark_eV": null, "upper_mark_eV": -0.6}, "Sn 5s": {"electrons_per_atom": 1.5, "centre_eV": -6.82, "lower_mark_eV": -9.5, "upper_mark_eV": -2.2}, "Sn 5p": {"electrons_per_atom": 2.4, "centre_eV": -2.98, "lower_mark_eV": -7.7, "upper_mark_eV": -0.6}, "Bi 6s": {"electrons_per_atom": 1.8, "centre_eV": -10.77, "lower_mark_eV": -12.0, "upper_mark_eV": -4.9}, "Bi 6p": {"electrons_per_atom": 3.0, "centre_eV": -2.7, "lower_mark_eV": -6.8, "upper_mark_eV": -0.6}}, "states_at_the_fermi_level_per_eV_per_atom": 0.48, "mean_states_per_eV_per_atom_in_ranges_from_the_fermi_level": {"−1.5 to 0 eV": 0.49, "−0.3 to 0 eV": 0.48, "0 to 0.3 eV": 0.45, "0 to 1.5 eV": 0.49}, "shares_at_the_fermi_level_percent": {"In 5p": 29, "Sn 5p": 27, "Bi 6p": 23, "In 5s": 11, "Sn 5s": 6, "Bi 6s": 2, "the rest": 3}, "states_at_the_fermi_level_per_eV_per_atom_of_its_element": {"In 5s": 0.12, "In 5p": 0.31, "Sn 5s": 0.083, "Sn 5p": 0.39, "Bi 6s": 0.047, "Bi 6p": 0.5}}, "structure": {"cell": {"a": 7.116, "b": 5.42, "c": 13.597, "beta": 101.58}, "sites": [["In", "4i", 0.1682, 0, 0.4485], ["In", "4i", 0.4112, 0, 0.0999], ["Sn", "2a", 0, 0, 0], ["Sn", "4i", 0.4942, 0, 0.6571], ["Bi", "4i", 0.1574, 0, 0.7735]], "relaxed_in": "r²SCAN+rVV10", "starting_structure": "a calculated one from the Alexandria database"}, "ground_state": {"method": "r²SCAN+rVV10", "program": "our DFT code", "energy_above_hull_meV_per_atom": 81, "magnetic_order": "none"}, "notes_on_the_results": {"notes": ["Part of In 5p lies far down, among the s bands, which pull its lower mark down to −9.6 eV, so that isn't given as a value.", "Within 1.5 eV of the Fermi level the density of states, per eV and atom and averaged over about 0.1 eV, is highest (0.55) at +1.15 eV. Within 1.5 eV of the Fermi level it is lowest (0.44) at +0.15 eV."]}, "run_times": {"this_property": ["Our DFT code, r²SCAN+rVV10 single point with density of states (9 atoms, 192 k-points, 1,125-point k-mesh for the density of states): 35 s on 16 vCPUs (AMD EPYC)."]}}